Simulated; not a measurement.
{"formula": "FeZrF6", "space_group": "P-1", "property": "band gap", "method": {"name": "HSE06, without phonons or spin–orbit coupling", "program": "dft", "known_error": "In our tests on 44 magnetic insulators of 3d metals, HSE06 missed the measured gap, mostly an edge of absorption, by 0.7 eV on average, and was usually too wide."}, "notes": ["Whether the gap is direct is judged in the zone of the magnetic cell, which is twice as large as the crystal's primitive cell and folds its bands.", "Excitations within a partly filled d shell can absorb light far below this gap.", "The remaining notes are on the crystal's structure and ground state.", "r²SCAN+U can choose the wrong magnetic order, or give one to a crystal that really has none."], "caution": "The crystal's structure or ground state is in some doubt; see the notes after the results.", "values": {"band_gap_eV": 3.92, "gap_type": "indirect, but nearly direct", "least_direct_gap_eV": 3.94, "sizes_of_the_largest_moments_within_atomic_spheres_μB": {"Fe": 3.49}}, "structure": {"cell": {"a": 5.46, "b": 5.521, "c": 5.687, "alpha": 61.53, "beta": 61.83, "gamma": 60.25}, "sites": [["Fe", "1a", 0, 0, 0], ["Zr", "1h", 0.5, 0.5, 0.5], ["F", "2i", 0.1651, 0.3443, 0.7452], ["F", "2i", 0.2478, 0.8349, 0.2526], ["F", "2i", 0.3455, 0.7469, 0.743]], "relaxed_in": "r²SCAN+U (U = 2.5 eV on Fe)", "starting_structure": "a calculated one from the Open Quantum Materials Database"}, "ground_state": {"method": "r²SCAN+U", "program": "dft", "energy_above_hull_meV_per_atom": 20, "band_gap_eV": 3.21, "magnetic_order": "antiferromagnetic"}, "notes_on_the_results": {"notes": ["The remaining notes are on the crystal's structure and ground state.", "The crystal's relaxation moved far from the starting structure."]}, "run_times": {"this_property": ["HSE06 single point with band energies (16 atoms, 24 k-points, bands at 5 k-points, spin-polarised): 61 s on 16 vCPUs (AMD EPYC)."]}}